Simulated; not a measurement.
{"formula": "Zn3Ga2Se6", "space_group": "R3", "property": "band gap", "method": {"name": "HSE06, without phonons or spin–orbit coupling, but for the values that name the coupling", "program": "dft", "known_error": "In our tests on 150 semiconductors to which it gave 1 to 4 eV, HSE06 missed the measured gap by 0.3 eV on average, and was up to about 1 eV too narrow in ionic ones."}, "notes": ["In our tests on 16 gaps under 4 eV, HSE06 with the coupling was 0.2 eV narrower than measured on average, and it can be 1 eV narrower in an ionic crystal."], "structure": {"cell": {"a": 6.867, "c": 19.353}, "sites": [["Zn", "9b", 0.0062, 0.315, 0], ["Ga", "3a", 0, 0, 0.1646], ["Ga", "3a", 0, 0, 0.5009], ["Se", "3a", 0, 0, 0.2908], ["Se", "3a", 0, 0, 0.6273], ["Se", "3a", 0, 0, 0.9475], ["Se", "9b", 0.0045, 0.3365, 0.4604]], "relaxed_in": "r²SCAN", "starting_structure": "a calculated one, made by putting other elements into a structure from the Materials Project or the Crystallography Open Database and relaxing it with the learned potential PET-OMat"}, "values": {"band_gap_eV": 2.23, "gap_type": "direct", "valence_top_at": "Γ", "conduction_bottom_at": "Γ", "least_direct_gap_eV": 2.23, "band_gap_with_spin_orbit_eV": 2.14}, "ground_state": {"method": "r²SCAN", "program": "dft", "energy_above_hull_meV_per_atom": 23, "band_gap_eV": 1.73, "magnetic_order": "none"}, "notes_on_the_results": {"notes": ["The gap with spin–orbit coupling is HSE06's, less the 0.09 eV that the coupling takes from the gap in r²SCAN on this structure."]}, "run_times": {"this_property": ["HSE06 single point with band energies (11 atoms, 50 k-points, bands at 2 k-points): 49 s on 16 vCPUs (AMD EPYC).", "r²SCAN+SOC single point with band energies (11 atoms, 50 k-points, with a search for the band edges over many further k-points): 50 s on 16 vCPUs (AMD EPYC).", "Together these used 26 vCPU-minutes.", "Of these, the runs added for a study of the band edges with spin–orbit coupling (methods run: r²SCAN+SOC) used 13 vCPU-minutes.", "A calculation may also rest on runs that weren't added for it."]}}